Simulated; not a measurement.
{"formula": "Ba4Bi3CuO12", "space_group": "I4/mmm", "property": "Bader charges", "method": {"name": "r²SCAN+U (U = 3 eV on Cu), with Bader's analysis of the density", "program": "our DFT code", "known_error": "In our tests on over 100 crystals, our DFT code's and VASP's mean charges of an element differed by 0.01 e in the median, and by about 0.3 e at most, in perchlorates, where our DFT code's match a calculation with all the electrons."}, "notes": ["Sites are numbered by element in the order of the structure's list, and are given only where an element's atoms differ by 0.05 e or more.", "A Bader charge is not an oxidation state: in a salt it's usually smaller, and in an alloy it also counts how the atoms share the space.", "Our own script averages the atoms' charges, and gives any maximum of the density on a bond between two like atoms of a non-metal or metalloid to those atoms.", "Electrons between the atoms, as in an electride, count as an atom's unless the density has a maximum there.", "The values leave out spin–orbit coupling.", "The remaining notes are on the crystal's structure and ground state.", "r²SCAN+U can choose the wrong magnetic order, or give one to a crystal that really has none.", "With a U, an order of the d orbitals can distort a crystal far more than it really does."], "caution": "The crystal's structure or ground state is in some doubt; see the notes after the results.", "values": {"mean_charges_e": {"Ba": 1.61, "Bi": 2.47, "Cu": 1.19, "O": -1.25}, "charges_of_unlike_sites_e": {"Bi1": 2.41, "Bi2": 2.5, "O1": -1.29, "O2": -1.22, "O3": -1.29, "O4": -1.21}, "mean_basin_volumes_Å3": {"Ba": 23.2, "Bi": 12.5, "Cu": 9.7, "O": 13.9}}, "structure": {"cell": {"a": 8.529, "c": 8.421}, "sites": [["Ba", "8f", 0.25, 0.25, 0.25], ["Bi", "2a", 0, 0, 0], ["Bi", "4c", 0, 0.5, 0], ["Cu", "2b", 0, 0, 0.5], ["O", "4d", 0, 0.5, 0.25], ["O", "4e", 0, 0, 0.2536], ["O", "8i", 0.2504, 0, 0], ["O", "8j", 0.243, 0.5, 0]], "relaxed_in": "r²SCAN+U (U = 3 eV on Cu)", "starting_structure": "a calculated one from the Alexandria database"}, "ground_state": {"method": "r²SCAN+U", "program": "our DFT code", "energy_above_hull_meV_per_atom": 9, "magnetic_order": "ferromagnetic", "kind_of_order_is_decided_in_this_method": false}, "notes_on_the_results": {"notes": ["The remaining notes are on the crystal's structure and ground state.", "The crystal's relaxation began in space group Im-3m with 20 atoms in the primitive cell, and didn't keep that symmetry.", "The crystal comes out as a metal with its U, which suits insulators: a U favours moments, and an order of charges or orbitals that would open a gap can be missed."]}, "run_times": {"this_property": ["Our DFT code, r²SCAN+U single point with Bader charges (40 atoms, 144 k-points, spin-polarised): 3.4 min on 16 vCPUs (Intel Xeon)."]}}